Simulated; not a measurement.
{"formula": "Ba2W3O10", "space_group": "C2/m", "property": "surface energy and band edges", "of": {"face": "(0 0 1)", "terminations": ["WO2, with 2 O at 0.18 Å beneath it as cut", "Ba, with Ba at 0.24 Å and O at 0.33 Å beneath it as cut"]}, "method": {"name": "r²SCAN+U (U = 3 eV on W) on a slab", "program": "dft", "known_error": "Magnets with a gap are untested, and on ten faces of other crystals ionisation energies were on average 0.8 eV too low in r²SCAN and 0.4 eV off in HSE06, and up to 1.7 and 1.1 too low. No slab in those tests had a U."}, "notes": ["The slab was started in the crystal's magnetic order, and no other was tried at the face.", "The moments are sizes, for each element's outermost atoms, however deep those lie. Each is within a sphere whose radius is about 0.4 of its atom's shortest bond, so a change in that bond at the face changes the value by that alone.", "The cut breaks 17.6 Ba–O (2.66 to 3.00 Å) and 3.5 W–O (1.95 to 1.99 Å) bonds per nm², for the two new faces together.", "The slab's two sides differ, so its energy and stress are their means, and any pair of numbers is in the order of the terminations.", "The slab is bare and stoichiometric. A learned potential (PET-OMat) chose its cut and starting positions, from which r²SCAN+U relaxed it, with its middle held. A reconstruction may have been missed.", "The values leave out spin–orbit coupling.", "The remaining notes are on the crystal's structure and ground state.", "The gap in r²SCAN+U may be too narrow, but a U on Mo or W can also open a gap in a crystal that is really a metal.", "The magnetic orders were compared without spin–orbit coupling, which is strong on W, and can change which is lowest.", "r²SCAN+U can choose the wrong magnetic order, or give one to a crystal that really has none.", "A U can give moments to a compound with one d electron that really has none, as it does the metal SrVO₃, and VO₂, whose ions really pair."], "caution": "Some of these results are doubtful; see the notes after them.", "structure": {"cell": {"a": 18.548, "b": 6.134, "c": 7.816, "beta": 113.06}, "sites": [["Ba", "4i", 0.1084, 0, 0.7188], ["Ba", "4i", 0.2092, 0, 0.3151], ["W", "4g", 0, 0.247, 0], ["W", "4i", 0.3153, 0, 0.9794], ["W", "4i", 0.4187, 0, 0.5289], ["O", "4e", 0.25, 0.25, 0], ["O", "4h", 0, 0.2979, 0.5], ["O", "4i", 0.0227, 0, 0.1751], ["O", "4i", 0.2703, 0, 0.7314], ["O", "4i", 0.3684, 0, 0.2528], ["O", "4i", 0.473, 0, 0.7996], ["O", "8j", 0.1039, 0.2701, 0.0191], ["O", "8j", 0.143, 0.2722, 0.4763]], "relaxed_in": "r²SCAN+U (U = 3 eV on W)", "starting_structure": "a calculated one from the Alexandria database", "slab": {"atoms": 90, "thickness_A": 21.6, "surface_cell": {"a": 6.13, "b": 9.77, "gamma": 71.7}}}, "values": {"mean_surface_energy_J_per_m2": 0.82, "ionisation_energy_eV": [6.06, 2.44], "electron_affinity_eV": [4.84, 1.23], "mean_tensile_surface_stress_averaged_over_directions_N_per_m": 0.1, "outer_atoms_move_out_from_slab_middle_A": [{"O": {"least": 0.28, "greatest": 0.59}, "W": -0.08}, {"Ba": -0.39}], "moment_within_spheres_of_topmost_atoms_μB": [{"W": 0.0}, {"W": 0.35}], "their_moment_within_spheres_in_the_crystal_μB": [{"W": 0.0}, {"W": 0.32}]}, "ground_state": {"method": "r²SCAN+U", "program": "dft", "energy_above_hull_meV_per_atom": 41, "magnetic_order": "antiferromagnetic"}, "notes_on_the_results": {"notes": ["Relaxing moves O atoms by up to 1.6 Å, so the values are of a face that has rearranged, and may no longer end as it was cut.", "A calculation of the band edges in HSE06 failed.", "In the slab's middle, the orbitals that have a U started from the crystal's own filling. Near its faces they went on from a thinner slab's, which had started from that too. The free atoms were slightly shaken. Some or all of the outer W ions ended in another filling than the crystal's. The outer ions' other fillings weren't searched, and one may lie lower.", "Another cut of this face gives 0.74 J/m².", "The remaining notes are on the crystal's structure and ground state.", "A U works against bonds between atoms of Mo or W, and favours moments in their place. In this crystal, atoms of Mo or W have moments, and their polyhedra share edges or faces. Not all such neighbours really bond. But if these do, their moments, their couplings and the gap may be false, and a form with shorter bonds may be more stable. An oxide may also seem much more stable than it is: of 36 with such moments, the U lowered the energy above the hull in 28, and by over 100 meV per atom in 11."]}, "run_times": {"this_property": ["The learned potential PET-OMat, first guess at the structure, which DFT may not use (30 atoms): 11 s on 4 vCPUs (AMD EPYC).", "The learned potential PET-OMat, screening and relaxations of candidate slabs, 4 runs: from 2.2 min (at most 96 atoms, 1 face) to 11 min (at most 96 atoms, 11 faces) on 16 vCPUs, summing to 23 min.", "r²SCAN+U single point, 15 runs (spin-polarised): from 16 s (60 atoms, 4 k-points, cell with vacuum) to 9.1 min (150 atoms, 9 k-points, cell with vacuum) on 16 vCPUs (AMD EPYC), summing to 28 min.", "r²SCAN+U relaxation in a fixed cell, 10 runs (spin-polarised): from 58 s (30 atoms, 36 k-points, 6 steps) to 4.9 min (90 atoms, 9 k-points, cell with vacuum, 7 steps) on 16 vCPUs (AMD EPYC), summing to 25 min.", "r²SCAN+U single point with band energies, 4 runs (spin-polarised): from 27 s (30 atoms, 36 k-points, bands at 1 k-point) to 4.9 min (90 atoms, 12 k-points, bands at 20 k-points, cell with vacuum) on 16 vCPUs (AMD EPYC), summing to 14 min.", "HSE06 single point with band energies, 2 runs (30 atoms, 36 k-points, bands at 4 k-points, spin-polarised): 2.0 to 2.3 min each on 32 vCPUs (AMD EPYC).", "PBEsol+U single point, 2 runs (30 atoms, 8 k-points, spin-polarised): 21 to 23 s each on 4 vCPUs (AMD EPYC).", "PBEsol+U search for the lowest filling of the orbitals (30 atoms, 8 k-points, spin-polarised, light settings): 1.9 min on 4 vCPUs (AMD EPYC).", "HSE06 single point, 2 runs (60 atoms, 4 k-points, spin-polarised, cell with vacuum): 88 min to 1.8 h each on 16 vCPUs (AMD EPYC).", "HSE06 single point, with its SCF unconverged, 2 runs (60 atoms, 4 k-points, spin-polarised, cell with vacuum): 14 to 42 min each on 16 vCPUs (AMD EPYC).", "Together these used 93 vCPU-hours.", "These runs were for 4 cuts of its faces together."]}}